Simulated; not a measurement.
{"formula": "ErNiGe2", "space_group": "Immm", "property": "plasma frequency and Fermi velocity", "method": {"name": "r²SCAN", "program": "Our DFT code and BoltzTraP2 26.3.1", "known_error": "In our tests on 28 metals, its plasma frequencies missed the measured ones by 13% in the median and were mostly too high, most of all in the magnets Fe and FeSn, at 1.7 and 2.6 times the measured."}, "notes": ["BoltzTraP2 interpolated the bands from 1151 irreducible k-points. The sums over the Fermi surface are at 300 K, without spin–orbit coupling. The plasma frequency is Drude's, unscreened. All electrons are taken to have one mean free path λ, which isn't calculated. Correlations that make electrons heavier are left out.", "The remaining notes are on the crystal's structure and ground state.", "Er is calculated as trivalent, with its 4f electrons held in the core, so their moment and levels are left out. Its PAW file is pslibrary's, regenerated with an added f projector that was set by agreement with VASP."], "values": {"plasma_frequency_eV": 3.99, "rms_fermi_velocity_1e5_m_per_s": 5.41, "resistivity_times_mean_free_path_1e-16_ohm_m2": 17.9, "lowest_plasma_frequency_eV": 2.85, "highest_plasma_frequency_eV": 4.58, "resistivity_times_mean_free_path_along_best_axis_1e-16_ohm_m2": 13.8, "resistivity_times_mean_free_path_along_worst_axis_1e-16_ohm_m2": 29.4}, "structure": {"cell": {"a": 4.114, "b": 8.416, "c": 15.811}, "sites": [["Er", "4g", 0, 0.2408, 0], ["Er", "4i", 0, 0, 0.2038], ["Ni", "8l", 0, 0.2498, 0.3521], ["Ge", "4i", 0, 0, 0.421], ["Ge", "4j", 0.5, 0, 0.0769], ["Ge", "8l", 0, 0.3421, 0.1968]], "relaxed_in": "r²SCAN", "starting_structure": "a measured one from the Crystallography Open Database"}, "ground_state": {"method": "r²SCAN", "program": "our DFT code", "energy_above_hull_meV_per_atom": 0, "magnetic_order_without_4f_moments": "none"}, "notes_on_the_results": {"notes": ["The plasma frequency is 4.58 eV along a, 4.31 along c and 2.85 along b, with a root mean square of 3.99. On their own k-mesh, these sums have 0.36 states per eV and atom at the Fermi level.", "The resistivity times λ is 13.8 × 10⁻¹⁶ Ω m² along a, 16.4 along c and 29.4 along b, with a harmonic mean of 17.9."]}, "run_times": {"this_property": ["Our DFT code, r²SCAN single point with band energies, 8 runs (16 atoms, 192 k-points): from 20 s (bands at 60 k-points) to 54 s (bands at 320 k-points) on 16 vCPUs (AMD EPYC), summing to 5.3 min.", "BoltzTraP2, band interpolation and Boltzmann transport, 4 runs (16 atoms, 6 bands): from 6 s (60 irreducible k-points) to 16 s (1,151 irreducible k-points) on 4 vCPUs (AMD EPYC), summing to 36 s.", "Together these used 87 vCPU-minutes."]}}